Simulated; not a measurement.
{"formula": "PdGaSn3", "space_group": "C2/m", "property": "relaxed structure and formation energy", "method": {"name": "r²SCAN", "program": "dft", "known_error": "On alloys and other crystals with few anions or none in our tests, it missed measured formation enthalpies by 0.05 eV per atom and volumes by 1.5% on average. Its competing phases and elements may have used any of our builds. Put on one zero, their energies agreed within 0.13 meV per atom in nine of ten, but about one magnetic run in fifty ended in another state."}, "notes": ["A learned potential took the relaxation's first steps, and DFT finished it. No distortion of lower symmetry was looked for, except any that an order of spins or orbitals brings, so the crystal may be unstable against one.", "The values with spin–orbit coupling rest on a further run, with no atom moved. All the others leave it out.", "The hull is built from a list of measured and predicted phases of these elements, in the same method. Most of those were relaxed by a learned potential and then loosely by DFT, which in a few left the potential's cell as it was.", "In our tests the cohesive energies of 22 transition metals missed by 0.4 eV per atom on average, and a compound carries its elements' errors in proportion.", "The states at the Fermi level are averaged over about 0.1 eV.", "A label such as Sn1 counts that element's sites, in the structure's order.", "The formation energy is relative to fcc Pd (ferromagnetic in r²SCAN, unlike the real metal; the moments lower that metal by about 10 meV per Pd atom), α-Ga and grey Sn.", "Our list of phases has no other structure of this formula, so none was compared.", "r²SCAN puts grey tin, the reference for Sn, about 0.1 eV per atom too far below white tin, the metal (against the real difference in Mehl et al., arXiv:2010.07168). So a metal's formation energy can be about 0.1 eV too high for each Sn atom, as our fit to measured intermetallics also finds, with a wide scatter. That changes its energy above the hull only where elemental Sn is a competing phase."], "structure": {"cell": {"a": 10.38, "b": 8.651, "c": 6.477, "beta": 127.15}, "sites": [["Pd", "4i", 0.2449, 0, 0.1186], ["Ga", "4i", 0.0546, 0, 0.2524], ["Sn", "4i", 0.4279, 0, 0.6702], ["Sn", "8j", 0.1972, 0.1947, 0.7242]], "relaxed_in": "r²SCAN", "before_relaxation": {"source": "a calculated one from the Alexandria database", "space_group": "C2/m", "cell": {"a": 10.457, "b": 8.747, "c": 6.573, "beta": 127.6}, "sites": [["Pd", "4i", 0.2423, 0, 0.1166], ["Ga", "4i", 0.0575, 0, 0.2592], ["Sn", "4i", 0.4325, 0, 0.6748], ["Sn", "8j", 0.1994, 0.1949, 0.7268]]}}, "values": {"formation_energy_eV_per_atom": -0.105, "energy_above_hull_meV_per_atom": 158, "cohesive_energy_eV_per_atom": 3.45, "band_gap_eV": 0.0, "states_at_fermi_level_per_eV_per_atom": 0.31, "unenhanced_sommerfeld_coefficient_mJ_per_K2_per_mol_of_atoms": 0.73, "density_g_per_cm3": 7.63, "volume_Å3_per_atom": 23.18, "magnetic_order": "none", "formation_energy_with_spin_orbit_eV_per_atom": -0.1, "band_gap_with_spin_orbit_eV": 0.0, "states_at_fermi_level_with_spin_orbit_per_eV_per_atom": 0.31, "dimensions_of_bonding": 3, "is_polar": false, "nearest_neighbours_Å": {"Pd–Ga": 2.53, "Pd–Sn": 2.76}, "neighbours": {"Pd": "2 Ga at 2.53 and 2.59 Å and 6 Sn at 2.76 to 2.86 Å", "Ga": "2 Pd at 2.53 and 2.59 Å, 1 Ga at 2.74 Å and 5 Sn (2 at 2.98, 1 at 3.11 and 2 at 3.19 Å)", "Sn1": "2 Pd at 2.79 and 2.86 Å, 1 Ga at 3.11 Å and 6 Sn at 3.12 to 3.57 Å", "Sn2": "2 Pd at 2.76 and 2.84 Å, 2 Ga at 2.98 and 3.19 Å and 5 Sn at 3.12 to 3.37 Å"}, "lowest_mixture_of_other_formulas": [{"formula": "Sn", "share_of_atoms": 0.6}, {"formula": "PdGa", "space_group": "P2_13", "share_of_atoms": 0.4, "formation_energy_eV_per_atom": -0.656, "structure_is_from": "the Materials Project"}], "energy_above_that_mixture_meV_per_atom": 158}, "notes_on_the_results": {"notes": ["No moments survive from a start with parallel spins."]}, "run_times": {"relaxation_and_ground_state": ["The learned potential PET-MAD, first guess at the structure, which DFT may not use (10 atoms): 15 s on 4 vCPUs (AMD EPYC).", "r²SCAN single point, 2 runs (10 atoms): 10 s (150 k-points, light settings) and 11 s (45 k-points, spin-polarised) on 4 vCPUs (AMD EPYC).", "r²SCAN single point, 2 runs (10 atoms): 10 s (150 k-points, spin-polarised, light settings) and 11 s (392 k-points) on 16 vCPUs.", "r²SCAN relaxation, 2 runs (10 atoms): 13 s (180 k-points, 7 steps) and 21 s (392 k-points, 5 steps) on 16 vCPUs.", "r²SCAN single point with band energies (10 atoms, 6×6×6 k-mesh, bands at 282 k-points): 24 s on 16 vCPUs (Intel Xeon).", "r²SCAN single point with density of states (10 atoms, 105 k-points, 840-point k-mesh for the density of states): 19 s on 16 vCPUs (Intel Xeon).", "r²SCAN+SOC single point with density of states (10 atoms, 105 k-points, 840-point k-mesh for the density of states): 44 s on 16 vCPUs (AMD EPYC).", "Together these used 40 vCPU-minutes."]}}